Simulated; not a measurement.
{"formula": "Ca2P2O7", "space_group": "C2/m", "property": "effective masses", "method": {"name": "r²SCAN without spin–orbit coupling or phonons, as the bare bands' conductivity masses, averaged over each edge's carriers at 300 K", "program": "The DFT code and BoltzTraP2 26.3.1", "known_error": "In our tests against HSE06 with spin–orbit coupling, r²SCAN's mean masses were 8% off for the electrons of 12 semiconductors and 13% off for the holes of nine, which were mostly too light."}, "notes": ["A carrier's mass is the harmonic mean over directions.", "The distance to the next band is the least at one k-point, among the states within 0.1 eV of the edge.", "Coordinates of k are in the reciprocal axes of the conventional cell.", "The remaining notes are on the crystal's structure and ground state.", "The gap in r²SCAN is typically 20 to 30% too narrow, by our tests."], "caution": "The crystal's structure or ground state is in some doubt; see the notes after the results.", "values": {"electron_mass_mₑ": 0.54, "electron_masses_by_direction_mₑ": {"along [10−1]": 0.51, "along b": 0.55, "at 23° from [101]": 0.59}, "electron_density_of_states_mass_mₑ": 0.54, "effective_density_of_conduction_states_at_300_K_per_cm3": 9.9e+18, "conduction_bottom_at": "Γ", "distance_to_the_next_conduction_band_eV": 1.35, "hole_mass_mₑ": 2.9, "hole_masses_by_direction_mₑ": {"along b": 2.1, "normal to the ab plane": 2.2, "along a": 10}, "hole_density_of_states_mass_mₑ": 3.4, "effective_density_of_valence_states_at_300_K_per_cm3": 1.6e+20, "valence_top_at": "zone-boundary point k = (0, 0, 0.5)", "distance_to_the_next_valence_band_eV": 0.19}, "structure": {"cell": {"a": 6.875, "b": 9.13, "c": 4.657, "beta": 100.86}, "sites": [["Ca", "4g", 0, 0.3084, 0], ["P", "4i", 0.214, 0, 0.4129], ["O", "2c", 0, 0, 0.5], ["O", "4i", 0.3599, 0, 0.7011], ["O", "8j", 0.2262, 0.1388, 0.2354]], "relaxed_in": "r²SCAN", "starting_structure": "a calculated one from the Alexandria database"}, "ground_state": {"method": "r²SCAN", "program": "dft", "energy_above_hull_meV_per_atom": 21, "magnetic_order": "none"}, "notes_on_the_results": {"notes": ["The remaining notes are on the crystal's structure and ground state.", "The crystal lies 21 meV per atom above another structure of this formula, in space group P4_1."]}, "run_times": {"this_property": ["r²SCAN single point with band energies (11 atoms, 75 k-points, bands at 109 k-points): 15 s on 4 vCPUs (AMD EPYC).", "r²SCAN single point with band energies, 4 runs (11 atoms, 75 k-points): from 6 s (bands at 290 k-points) to 8 s (bands at 320 k-points) on 16 vCPUs (AMD EPYC), summing to 29 s.", "BoltzTraP2, band interpolation and Boltzmann transport (11 atoms, 4 bands, 511 irreducible k-points): 6 s on 4 vCPUs (AMD EPYC).", "Together these used 9.1 vCPU-minutes."]}}